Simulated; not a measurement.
{"material": "CaAu₅ on Ge(001)", "family": "metallic compounds on silicon and germanium", "design": {"semiconductor": "Ge", "face": "(001)", "contact": "CaAu5"}, "name": "CaAu₅ on Ge(001)", "semiconductor": "Ge", "semiconductor_face": "(001)", "contact": "CaAu5", "contact_structure": "relaxed from COD 1510549", "contact_space_group": "F-43m", "spin": "none, so any magnetic order is left out", "terminating_element": null, "segregated_element": null, "method": "Periodic cells of alternating semiconductor and contact, each with two interfaces and its own orientation of the contact, which takes the strain. The learned potential PET-MAD chose each cell's endings and arrangement. Our DFT code then relaxed all but the semiconductor's middle in r²SCAN (PAW, 480 eV). A barrier joins r²SCAN's Fermi level to the bulk's HSE06 band edges through the electrostatic potential in that middle, with spin–orbit coupling in the valence edge. It and the interface energy are means of the cell's two interfaces. The interface energy is against the bulk semiconductor and the strained contact, whose strain energy is the learned potential's, at the chemical potentials given, which are in the middle of any range that is left free, and against the pure element for any added atoms. That with no reservoir has each cell at the potentials that favour it least, of those that the two crystals allow. A relaxation has settled once its forces are under 0.12 eV/Å and the next step promises under 0.03 eV, or once they are under 0.35 eV/Å and two steps have gained under 0.03 eV.", "check_against_measurements": {"summary": "This method failed its comparison with measurements on such contacts. Against published barriers of 12 compound contacts on Si and Ge, half of them sputtered nitrides and most with one reading, it was 0.30 eV off (root mean square). The difference between two contacts was 0.36 eV off, which is worse than the 0.26 eV of predicting none, and had the right sign in only 7 of 18 pairs that differ by 0.2 eV or more. Three of the nitrides, including the worst miss, had an amorphous layer at the interface, which the calculation lacks, but it fails without them too. SiGe and interface energies are unchecked. So these values are this method's, and aren't known to be a real contact's.", "properties": {}}, "known_limit": "In the comparison with measurements, six of the seven contacts on Ge whose electron barriers were calculated under 0.35 eV measure 0.49 to 0.60 eV. So a low calculated electron barrier on Ge, or a high one for holes, is probably not a real contact's.", "notes": ["every interface is clean and at 0 K; the search lets the outer 3 to 4 Å of each crystal mix, which for a reactive metal can take up most or all of the contact, as that may be only 11 Å thick", "the search is short and can miss the lowest arrangement, and the barriers have no image lowering or band bending", "the k-mesh is shifted to leave out the zone's centre, so states at a band's very edge aren't sampled; a negative barrier means that the Fermi level lies in the band, and its size is rough", "VASP supplied the band edges' small steps from the k-mesh to the true extrema, and the spin–orbit shift"], "caution": "Some of these results are doubtful; see the notes after them.", "electron_barrier_eV": 0.4, "hole_barrier_eV": 0.25, "hse06_band_gap_eV": 0.65, "interface_energy_J_per_m2": 0.23, "interface_energy_with_no_reservoir_J_per_m2": 1.05, "values_are": "means over the cells", "cells_without_a_result": 0, "barrier_standard_error_eV": 0.14, "barrier_standard_error_is": "from the difference between a cell's two interfaces", "chemical_potentials_against_the_elements_eV": {"Ge": 0.0, "Ca": -1.34, "Au": -0.27}, "cells": [{"contact_face": "(100)", "contact_strains_percent": [2.9, 2.9], "area_angstrom2": 64.4, "formula": "Au30Ca12Ge64", "electron_barrier_eV": 0.35, "hole_barrier_eV": 0.31, "interface_energy_J_per_m2": 0.17, "rough_electron_barriers_at_the_semiconductors_upper_and_lower_faces_from_the_field_in_its_middle_eV": [0.6, 0.09], "k_mesh": [4, 4, 1], "largest_force_eV_per_angstrom": 0.074, "relaxation_settled": true, "thickest_mixed_layer_angstrom": 1.2, "contact_atoms": 42, "contact_atoms_over_3.6_angstrom_from_the_semiconductors": 25, "structure_from_the_learned_potential": {"lattice_angstrom": [[8.027, 0.0, 0.0], [0.0, 8.027, 0.0], [2.031, 2.331, 36.828]], "species": ["Au", "Au", "Au", "Au", "Au", "Au", "Au", "Au", "Ca", "Au", "Ca", "Au", "Ca", "Ge", "Ge", "Ge", "Ge", "Ca", "Ge", "Ge", "Ge", "Ge", "Ge", "Ge", "Ge", "Ge", "Ge", "Ge", "Ge", "Ge", "Ge", "Ge", "Ge", "Ge", "Ge", "Ge", "Ge", "Ge", "Ge", "Ge", "Ge", "Ge", "Ge", "Ge", "Ge", "Ge", "Ge", "Ge", "Ge", "Ge", "Ge", "Ge", "Ge", "Ge", "Ge", "Ge", "Ge", "Ge", "Ge", "Ge", "Ge", "Ge", "Ge", "Ge", "Ge", "Ge", "Ge", "Ge", "Ge", "Ge", "Ge", "Ge", "Ge", "Ge", "Ca", "Ge", "Ge", "Ca", "Au", "Ge", "Ge", "Au", "Au", "Au", "Au", "Au", "Ca", "Ca", "Au", "Au", "Au", "Au", "Ca", "Ca", "Au", "Au", "Au", "Au", "Au", "Au", "Au", "Au", "Au", "Au", "Ca", "Ca"], "cartesian_positions_angstrom": [[2.105, 3.002, -14.862], [7.91, 5.394, -14.87], [5.998, 7.282, -14.627], [3.93, 0.999, -14.396], [7.414, 2.254, -14.126], [2.469, 6.37, -14.051], [3.869, 4.099, -12.833], [6.266, 5.361, -12.564], [8.072, 7.816, -12.412], [2.466, 1.638, -12.215], [0.917, 4.179, -12.269], [5.522, 1.796, -12.218], [4.037, 7.044, -11.72], [6.829, 5.929, -10.107], [6.81, 1.945, -10.055], [1.24, 1.907, -9.999], [1.453, 6.102, -10.043], [4.03, 2.316, -9.713], [6.164, 7.946, -8.673], [1.839, 4.091, -8.613], [6.253, 4.032, -8.611], [1.87, 7.996, -8.525], [4.046, 8.048, -7.256], [4.041, 4.079, -7.247], [7.986, 8.004, -7.012], [0.026, 3.989, -6.985], [4.019, 6.059, -5.75], [4.025, 2.039, -5.756], [-0.002, 6.01, -5.625], [-0.006, 1.979, -5.626], [6.02, 2.007, -4.257], [6.02, 6.02, -4.257], [2.007, 2.007, -4.257], [2.007, 6.02, -4.257], [6.02, 4.013, -2.838], [6.02, 8.027, -2.838], [2.007, 4.013, -2.838], [2.007, 8.027, -2.838], [0.0, 0.0, -1.419], [0.0, 4.013, -1.419], [4.013, 0.0, -1.419], [4.013, 4.013, -1.419], [0.0, 2.007, 0.0], [0.0, 6.02, 0.0], [4.013, 2.007, 0.0], [4.013, 6.02, 0.0], [2.007, 6.02, 1.419], [2.007, 2.007, 1.419], [6.02, 6.02, 1.419], [6.02, 2.007, 1.419], [2.007, 8.027, 2.838], [2.007, 4.013, 2.838], [6.02, 8.027, 2.838], [6.02, 4.013, 2.838], [4.013, 4.013, 4.257], [4.013, 0.0, 4.257], [8.027, 4.013, 4.257], [8.027, 0.0, 4.257], [3.997, 6.015, 5.701], [4.012, 2.009, 5.699], [8.023, 6.014, 5.731], [8.022, 2.012, 5.605], [1.931, 2.021, 7.043], [6.092, 2.035, 7.066], [5.984, 6.004, 7.166], [2.021, 5.999, 7.185], [6.073, 0.049, 8.52], [2.031, 0.059, 8.516], [1.97, 3.941, 8.58], [6.03, 3.972, 8.6], [4.045, 0.697, 9.797], [3.994, 3.254, 9.827], [0.069, 7.962, 10.045], [8.02, 3.976, 10.099], [5.451, 6.866, 11.554], [7.804, 1.943, 11.507], [0.286, 5.934, 11.657], [2.612, 1.258, 12.259], [4.087, 3.974, 12.216], [2.691, 6.147, 12.299], [5.597, 1.875, 12.586], [7.106, 6.316, 13.922], [0.046, 1.502, 14.086], [1.986, 7.4, 14.498], [4.064, 5.588, 14.511], [6.054, 3.469, 14.545], [1.211, 4.261, 14.697], [5.01, 0.501, 15.239], [1.979, 1.613, 16.116], [7.964, 7.725, 16.334], [3.995, 3.585, 16.471], [6.026, 5.542, 16.437], [2.971, 6.476, 17.471], [6.968, 2.615, 17.538], [1.793, 3.516, 18.136], [6.025, 7.668, 18.262], [3.87, 1.402, 18.13], [8.023, 5.665, 18.28], [5.148, 4.698, 19.236], [0.972, 0.557, 19.128], [7.885, 3.625, 20.293], [4.023, 7.494, 20.166], [5.898, 1.635, 20.217], [2.02, 5.541, 20.124], [7.065, 6.644, 21.189], [2.958, 2.581, 20.855]]}, "structure_relaxed_in_r2scan": {"lattice_angstrom": [[8.027, 0.0, 0.0], [0.0, 8.027, 0.0], [2.124, 2.332, 36.834]], "species": ["Au", "Au", "Au", "Au", "Au", "Au", "Au", "Au", "Ca", "Au", "Ca", "Au", "Ca", "Ge", "Ge", "Ge", "Ge", "Ca", "Ge", "Ge", "Ge", "Ge", "Ge", "Ge", "Ge", "Ge", "Ge", "Ge", "Ge", "Ge", "Ge", "Ge", "Ge", "Ge", "Ge", "Ge", "Ge", "Ge", "Ge", "Ge", "Ge", "Ge", "Ge", "Ge", "Ge", "Ge", "Ge", "Ge", "Ge", "Ge", "Ge", "Ge", "Ge", "Ge", "Ge", "Ge", "Ge", "Ge", "Ge", "Ge", "Ge", "Ge", "Ge", "Ge", "Ge", "Ge", "Ge", "Ge", "Ge", "Ge", "Ge", "Ge", "Ge", "Ge", "Ca", "Ge", "Ge", "Ca", "Au", "Ge", "Ge", "Au", "Au", "Au", "Au", "Au", "Ca", "Ca", "Au", "Au", "Au", "Au", "Ca", "Ca", "Au", "Au", "Au", "Au", "Au", "Au", "Au", "Au", "Au", "Au", "Ca", "Ca"], "cartesian_positions_angstrom": [[2.01, 2.901, -14.952], [7.821, 5.435, -14.898], [5.988, 7.361, -14.617], [3.874, 0.962, -14.366], [7.334, 2.21, -14.176], [2.255, 6.557, -14.048], [3.588, 4.304, -13.13], [6.047, 5.332, -12.586], [8.041, 7.827, -12.419], [2.453, 1.77, -12.247], [0.679, 4.136, -12.334], [5.519, 1.693, -12.24], [3.944, 7.202, -11.741], [6.792, 5.927, -10.118], [6.754, 1.908, -10.025], [1.35, 1.896, -9.98], [1.49, 6.005, -10.01], [4.151, 3.557, -10.484], [6.178, 7.931, -8.637], [1.875, 4.005, -8.553], [6.278, 3.995, -8.554], [1.914, 7.962, -8.531], [4.06, 8.015, -7.25], [4.063, 4.002, -7.212], [8.023, 7.975, -7.028], [0.049, 3.957, -6.948], [4.022, 6.025, -5.754], [4.028, 1.985, -5.752], [0.004, 6.002, -5.625], [-0.0, 1.936, -5.619], [6.02, 2.007, -4.257], [6.02, 6.02, -4.257], [2.007, 2.007, -4.257], [2.007, 6.02, -4.257], [6.02, 4.013, -2.838], [6.02, 8.027, -2.838], [2.007, 4.013, -2.838], [2.007, 8.027, -2.838], [0.0, 0.0, -1.419], [0.0, 4.013, -1.419], [4.013, 0.0, -1.419], [4.013, 4.013, -1.419], [0.0, 2.007, 0.0], [0.0, 6.02, 0.0], [4.013, 2.007, 0.0], [4.013, 6.02, 0.0], [2.007, 6.02, 1.419], [2.007, 2.007, 1.419], [6.02, 6.02, 1.419], [6.02, 2.007, 1.419], [2.007, 8.027, 2.838], [2.007, 4.013, 2.838], [6.02, 8.027, 2.838], [6.02, 4.013, 2.838], [4.013, 4.013, 4.257], [4.013, 0.0, 4.257], [8.027, 4.013, 4.257], [8.027, 0.0, 4.257], [4.002, 6.014, 5.698], [4.02, 2.008, 5.71], [8.028, 6.014, 5.73], [8.029, 2.011, 5.611], [1.942, 2.021, 7.055], [6.1, 2.028, 7.081], [5.992, 6.003, 7.157], [2.02, 5.995, 7.175], [6.067, 0.04, 8.534], [2.049, 0.05, 8.507], [1.981, 3.95, 8.578], [6.032, 3.974, 8.598], [4.032, 0.712, 9.816], [3.999, 3.262, 9.835], [0.088, 8.003, 10.045], [8.029, 3.996, 10.095], [5.416, 6.782, 11.481], [7.844, 1.977, 11.534], [0.319, 5.973, 11.623], [2.672, 1.274, 12.355], [4.108, 3.925, 12.234], [2.686, 6.094, 12.356], [5.671, 1.815, 12.645], [7.125, 6.355, 13.858], [0.034, 1.487, 14.141], [1.963, 7.379, 14.537], [3.999, 5.522, 14.541], [5.999, 3.443, 14.574], [1.078, 4.285, 14.755], [5.06, 0.432, 15.257], [2.148, 1.696, 15.977], [7.993, 7.856, 16.402], [4.06, 3.658, 16.676], [6.072, 5.593, 16.345], [2.944, 6.469, 17.469], [6.902, 2.615, 17.556], [1.693, 3.492, 18.092], [6.018, 7.703, 18.266], [3.811, 1.338, 18.14], [8.041, 5.695, 18.2], [5.208, 4.856, 19.199], [0.955, 0.546, 19.154], [7.764, 3.684, 20.255], [4.051, 7.446, 20.2], [5.839, 1.617, 20.277], [1.958, 5.547, 20.124], [7.132, 6.703, 21.114], [2.913, 2.599, 20.785]]}}, {"contact_face": "(111)", "contact_strains_percent": [2.9, -0.9], "area_angstrom2": 80.5, "formula": "Au51Ca15Ge90", "electron_barrier_eV": 0.45, "hole_barrier_eV": 0.2, "interface_energy_J_per_m2": 0.29, "rough_electron_barriers_at_the_semiconductors_upper_and_lower_faces_from_the_field_in_its_middle_eV": [0.33, 0.57], "k_mesh": [6, 2, 1], "largest_force_eV_per_angstrom": 0.076, "relaxation_settled": true, "thickest_mixed_layer_angstrom": 0.6, "contact_atoms": 66, "contact_atoms_over_3.6_angstrom_from_the_semiconductors": 47, "structure_from_the_learned_potential": {"lattice_angstrom": [[4.013, 4.013, 0.0], [-12.04, 8.027, 0.0], [-5.192, 3.458, 42.509]], "species": ["Au", "Au", "Au", "Au", "Au", "Au", "Au", "Au", "Au", "Au", "Au", "Au", "Au", "Ca", "Ca", "Ca", "Ca", "Au", "Au", "Au", "Ge", "Ge", "Ge", "Ge", "Ge", "Ge", "Ge", "Ge", "Ge", "Ge", "Ge", "Ge", "Ge", "Ge", "Ge", "Ge", "Ge", "Ge", "Ge", "Ge", "Ge", "Ge", "Ge", "Ge", "Ge", "Ge", "Ge", "Ge", "Ge", "Ge", "Ge", "Ge", "Ge", "Ge", "Ge", "Ge", "Ge", "Ge", "Ge", "Ge", "Ge", "Ge", "Ge", "Ge", "Ge", "Ge", "Ge", "Ge", "Ge", "Ge", "Ge", "Ge", "Ge", "Ge", "Ge", "Ge", "Ge", "Ge", "Ge", "Ge", "Ge", "Ge", "Ge", "Ge", "Ge", "Ge", "Ge", "Ge", "Ge", "Ge", "Ge", "Ge", "Ge", "Ge", "Ge", "Ge", "Ge", "Ge", "Ge", "Ge", "Ge", "Ge", "Ge", "Ge", "Ge", "Ca", "Ge", "Ge", "Ge", "Ge", "Ge", "Ca", "Au", "Au", "Au", "Au", "Au", "Ca", "Ca", "Ca", "Au", "Au", "Au", "Au", "Au", "Au", "Au", "Au", "Au", "Au", "Au", "Au", "Au", "Au", "Au", "Ca", "Ca", "Ca", "Au", "Au", "Au", "Au", "Au", "Au", "Au", "Au", "Au", "Au", "Au", "Au", "Au", "Au", "Au", "Ca", "Ca", "Ca"], "cartesian_positions_angstrom": [[0.779, 1.303, -17.988], [-0.307, 6.727, -17.887], [-5.143, 5.467, -17.72], [-6.476, 10.818, -17.506], [-2.296, 4.812, -17.748], [-5.948, 8.108, -17.346], [0.337, 4.033, -17.528], [-7.811, 5.956, -17.39], [2.951, 3.259, -16.965], [-1.767, 2.096, -16.448], [-3.339, 7.306, -16.281], [-8.501, 8.312, -15.821], [-3.832, 4.518, -15.414], [-0.622, 5.594, -15.127], [0.999, 1.842, -15.074], [-6.206, 6.431, -14.831], [-6.412, 10.06, -14.634], [2.401, 4.329, -14.204], [-2.226, 7.786, -13.81], [-1.792, 3.25, -13.878], [-8.714, 8.131, -12.99], [-4.52, 8.092, -12.931], [-3.954, 4.064, -12.827], [0.348, 3.914, -12.749], [-11.578, 8.056, -12.688], [-8.145, 6.081, -11.523], [-4.074, 6.128, -11.454], [0.044, 5.994, -11.422], [-8.035, 10.007, -11.399], [0.149, 1.991, -11.239], [-6.1, 6.028, -10.049], [-2.023, 6.05, -10.032], [-6.031, 9.983, -9.956], [-1.968, 2.021, -9.955], [-9.934, 10.066, -9.828], [-2.033, 8.042, -8.589], [-2.007, 4.053, -8.569], [-6.029, 7.982, -8.544], [-10.013, 7.992, -8.511], [2.045, 4.069, -8.474], [-4.028, 4.029, -7.149], [-4.016, 8.005, -7.126], [-0.006, 4.042, -7.113], [-8.014, 8.0, -7.091], [-12.007, 8.048, -7.068], [0.005, 2.036, -5.673], [-8.025, 5.995, -5.681], [-8.024, 10.027, -5.68], [-0.004, 6.045, -5.691], [-4.013, 6.013, -5.688], [-6.02, 10.033, -4.257], [-2.007, 6.02, -4.257], [-6.02, 6.02, -4.257], [2.007, 2.007, -4.257], [-2.007, 2.007, -4.257], [-10.033, 8.027, -2.838], [-2.007, 8.027, -2.838], [-6.02, 8.027, -2.838], [2.007, 4.013, -2.838], [-2.007, 4.013, -2.838], [-4.013, 8.027, -1.419], [0.0, 4.013, -1.419], [-4.013, 4.013, -1.419], [-8.027, 8.027, -1.419], [4.013, 4.013, -1.419], [-8.027, 6.02, 0.0], [0.0, 6.02, 0.0], [-4.013, 6.02, 0.0], [-8.027, 10.033, 0.0], [0.0, 2.007, 0.0], [-2.007, 6.02, 1.419], [2.007, 2.007, 1.419], [-2.007, 2.007, 1.419], [-6.02, 6.02, 1.419], [-6.02, 10.033, 1.419], [-2.007, 8.027, 2.838], [2.007, 4.013, 2.838], [-2.007, 4.013, 2.838], [-6.02, 8.027, 2.838], [-10.033, 8.027, 2.838], [0.0, 4.013, 4.257], [-8.027, 8.027, 4.257], [4.013, 4.013, 4.257], [-4.013, 4.013, 4.257], [-4.013, 8.027, 4.257], [-0.004, 6.029, 5.673], [-7.986, 10.04, 5.686], [-0.026, 2.0, 5.67], [-4.039, 6.02, 5.687], [-8.037, 6.011, 5.707], [-10.031, 10.028, 7.036], [-2.014, 6.089, 7.074], [-2.023, 2.045, 7.12], [-6.037, 5.965, 7.141], [-6.012, 9.992, 7.192], [-2.037, 4.114, 8.479], [1.975, 3.985, 8.48], [-9.942, 8.08, 8.532], [-6.01, 7.923, 8.601], [-2.041, 7.994, 8.624], [-7.995, 11.965, 9.914], [-0.089, 3.996, 9.973], [-3.984, 4.071, 9.975], [-4.046, 7.841, 10.084], [-7.953, 7.924, 10.128], [-9.955, 10.078, 11.05], [0.536, 6.071, 11.332], [-0.811, 1.839, 11.366], [-7.009, 9.99, 11.443], [-8.297, 5.816, 11.537], [-4.003, 5.89, 11.642], [-1.593, 4.308, 12.927], [-6.187, 5.87, 13.021], [-8.282, 10.718, 13.483], [-4.396, 3.002, 13.498], [0.509, 1.99, 13.531], [-5.735, 8.847, 13.55], [-8.918, 7.761, 14.29], [-3.616, 6.724, 14.508], [1.707, 4.996, 14.547], [-5.588, 4.534, 15.675], [-2.979, 3.83, 15.822], [-6.282, 7.194, 15.829], [0.348, 0.412, 15.872], [-0.354, 3.113, 15.944], [2.301, 2.335, 15.855], [-1.0, 5.834, 15.994], [-4.291, 9.248, 16.007], [-6.978, 9.804, 16.001], [1.568, 5.152, 17.713], [-9.033, 7.833, 17.555], [-3.626, 6.489, 17.677], [-1.525, 4.216, 18.198], [-8.3, 11.01, 18.112], [-6.568, 5.593, 18.098], [0.711, 2.023, 18.781], [-5.857, 8.729, 18.716], [-4.548, 3.353, 18.784], [2.75, 4.057, 20.45], [-7.926, 6.736, 20.242], [-2.595, 5.377, 20.452], [-1.991, 2.685, 20.543], [-8.606, 9.394, 20.297], [-3.147, 8.088, 20.369], [0.059, 4.63, 20.476], [-10.616, 7.373, 20.271], [-5.206, 6.183, 20.47], [0.668, 2.001, 22.149], [-5.936, 8.732, 21.992], [-4.63, 3.224, 22.075], [1.544, 5.024, 22.768], [-9.125, 7.897, 22.511], [-3.446, 6.637, 22.745], [-8.22, 10.924, 23.119], [-6.85, 5.707, 23.003], [-1.557, 4.166, 23.354]]}, "structure_relaxed_in_r2scan": {"lattice_angstrom": [[4.013, 4.013, 0.0], [-12.04, 8.027, 0.0], [-5.187, 3.442, 42.439]], "species": ["Au", "Au", "Au", "Au", "Au", "Au", "Au", "Au", "Au", "Au", "Au", "Au", "Au", "Ca", "Ca", "Ca", "Ca", "Au", "Au", "Au", "Ge", "Ge", "Ge", "Ge", "Ge", "Ge", "Ge", "Ge", "Ge", "Ge", "Ge", "Ge", "Ge", "Ge", "Ge", "Ge", "Ge", "Ge", "Ge", "Ge", "Ge", "Ge", "Ge", "Ge", "Ge", "Ge", "Ge", "Ge", "Ge", "Ge", "Ge", "Ge", "Ge", "Ge", "Ge", "Ge", "Ge", "Ge", "Ge", "Ge", "Ge", "Ge", "Ge", "Ge", "Ge", "Ge", "Ge", "Ge", "Ge", "Ge", "Ge", "Ge", "Ge", "Ge", "Ge", "Ge", "Ge", "Ge", "Ge", "Ge", "Ge", "Ge", "Ge", "Ge", "Ge", "Ge", "Ge", "Ge", "Ge", "Ge", "Ge", "Ge", "Ge", "Ge", "Ge", "Ge", "Ge", "Ge", "Ge", "Ge", "Ge", "Ge", "Ge", "Ge", "Ge", "Ca", "Ge", "Ge", "Ge", "Ge", "Ge", "Ca", "Au", "Au", "Au", "Au", "Au", "Ca", "Ca", "Ca", "Au", "Au", "Au", "Au", "Au", "Au", "Au", "Au", "Au", "Au", "Au", "Au", "Au", "Au", "Au", "Ca", "Ca", "Ca", "Au", "Au", "Au", "Au", "Au", "Au", "Au", "Au", "Au", "Au", "Au", "Au", "Au", "Au", "Au", "Ca", "Ca", "Ca"], "cartesian_positions_angstrom": [[0.771, 1.31, -17.975], [-0.319, 6.733, -17.848], [-5.167, 5.445, -17.694], [-6.458, 10.838, -17.472], [-2.324, 4.819, -17.722], [-5.955, 8.101, -17.324], [0.291, 4.022, -17.47], [-7.826, 5.947, -17.292], [2.942, 3.241, -16.997], [-1.767, 2.073, -16.458], [-3.358, 7.311, -16.264], [-8.507, 8.344, -15.833], [-3.82, 4.593, -15.362], [-0.621, 5.634, -15.09], [0.986, 1.833, -15.063], [-6.199, 6.459, -14.81], [-6.369, 10.073, -14.624], [2.348, 4.358, -14.216], [-2.23, 7.834, -13.786], [-1.803, 3.254, -13.91], [-8.7, 8.124, -12.962], [-4.539, 8.081, -12.884], [-3.957, 4.07, -12.789], [0.308, 3.919, -12.726], [-11.608, 8.033, -12.688], [-8.124, 6.082, -11.502], [-4.062, 6.119, -11.415], [0.039, 5.997, -11.397], [-8.04, 9.994, -11.39], [0.148, 1.974, -11.24], [-6.092, 6.02, -10.019], [-2.013, 6.043, -10.0], [-6.029, 9.976, -9.952], [-1.964, 2.006, -9.947], [-9.938, 10.053, -9.824], [-2.03, 8.038, -8.564], [-2.007, 4.037, -8.56], [-6.023, 7.984, -8.53], [-10.014, 7.984, -8.51], [2.039, 4.053, -8.468], [-4.023, 4.027, -7.136], [-4.015, 8.004, -7.112], [-0.006, 4.034, -7.105], [-8.016, 7.999, -7.088], [-12.009, 8.039, -7.068], [0.004, 2.027, -5.674], [-8.024, 5.996, -5.677], [-8.025, 10.022, -5.68], [-0.005, 6.039, -5.689], [-4.012, 6.012, -5.682], [-6.02, 10.033, -4.257], [-2.007, 6.02, -4.257], [-6.02, 6.02, -4.257], [2.007, 2.007, -4.257], [-2.007, 2.007, -4.257], [-10.033, 8.027, -2.838], [-2.007, 8.027, -2.838], [-6.02, 8.027, -2.838], [2.007, 4.013, -2.838], [-2.007, 4.013, -2.838], [-4.013, 8.027, -1.419], [0.0, 4.013, -1.419], [-4.013, 4.013, -1.419], [-8.027, 8.027, -1.419], [4.013, 4.013, -1.419], [-8.027, 6.02, 0.0], [0.0, 6.02, 0.0], [-4.013, 6.02, 0.0], [-8.027, 10.033, 0.0], [0.0, 2.007, 0.0], [-2.007, 6.02, 1.419], [2.007, 2.007, 1.419], [-2.007, 2.007, 1.419], [-6.02, 6.02, 1.419], [-6.02, 10.033, 1.419], [-2.007, 8.027, 2.838], [2.007, 4.013, 2.838], [-2.007, 4.013, 2.838], [-6.02, 8.027, 2.838], [-10.033, 8.027, 2.838], [0.0, 4.013, 4.257], [-8.027, 8.027, 4.257], [4.013, 4.013, 4.257], [-4.013, 4.013, 4.257], [-4.013, 8.027, 4.257], [0.001, 6.027, 5.673], [-7.982, 10.042, 5.686], [-0.022, 1.999, 5.679], [-4.032, 6.015, 5.678], [-8.03, 6.014, 5.695], [-10.024, 10.036, 7.042], [-2.01, 6.075, 7.065], [-2.02, 2.051, 7.135], [-6.031, 5.97, 7.124], [-6.0, 9.992, 7.178], [-2.036, 4.111, 8.492], [1.976, 3.99, 8.493], [-9.924, 8.079, 8.515], [-5.982, 7.935, 8.572], [-2.041, 7.991, 8.596], [-7.977, 11.994, 9.91], [-0.085, 4.006, 10.002], [-3.999, 4.058, 9.96], [-4.034, 7.879, 10.07], [-7.921, 7.952, 10.101], [-9.928, 10.075, 11.02], [0.556, 6.085, 11.348], [-0.788, 1.856, 11.407], [-6.988, 10.015, 11.439], [-8.363, 5.868, 11.5], [-4.0, 5.899, 11.61], [-1.591, 4.315, 12.951], [-6.21, 5.882, 12.973], [-8.31, 10.686, 13.474], [-4.417, 3.04, 13.501], [0.634, 2.045, 13.544], [-5.789, 8.746, 13.542], [-8.931, 7.72, 14.266], [-3.644, 6.703, 14.482], [1.716, 5.028, 14.554], [-5.618, 4.531, 15.627], [-2.985, 3.874, 15.809], [-6.293, 7.195, 15.869], [0.351, 0.393, 15.826], [-0.363, 3.115, 15.958], [2.31, 2.326, 15.836], [-1.016, 5.836, 15.985], [-4.293, 9.229, 15.985], [-6.968, 9.807, 16.02], [1.563, 5.182, 17.707], [-9.066, 7.855, 17.537], [-3.608, 6.502, 17.684], [-1.527, 4.176, 18.208], [-8.347, 11.042, 18.093], [-6.537, 5.564, 18.072], [0.7, 2.026, 18.778], [-5.847, 8.716, 18.712], [-4.544, 3.333, 18.769], [2.752, 4.058, 20.456], [-7.925, 6.738, 20.204], [-2.596, 5.374, 20.454], [-1.986, 2.689, 20.57], [-8.596, 9.39, 20.266], [-3.157, 8.084, 20.336], [0.06, 4.641, 20.478], [-10.616, 7.368, 20.223], [-5.208, 6.165, 20.461], [0.65, 2.01, 22.113], [-5.978, 8.738, 21.963], [-4.637, 3.225, 22.006], [1.556, 5.021, 22.752], [-9.151, 7.892, 22.462], [-3.46, 6.668, 22.713], [-8.235, 10.912, 23.108], [-6.875, 5.709, 22.967], [-1.554, 4.181, 23.352]]}}], "notes_on_the_results": {"notes": ["at electron barriers under 0.28 eV the Fermi level is inside r²SCAN's own conduction band, whose electrons may hold the barrier up", "the search could add or remove atoms at the chemical potentials given, as if from a reservoir, and the interface energy includes what that gained; had the two crystals been their only source, with pure elements left over, the same cells would give 1.05 J/m², or less if those elements reacted in turn"]}, "run_times": ["structure search with the learned potential PET-MAD, 2 runs (106 to 156 atoms): 596 to 793 s each on 16 vCPUs (AMD EPYC).", "r²SCAN relaxation in our DFT code, 2 runs (106 to 156 atoms): 139 to 332 s each on 16 vCPUs (AMD EPYC).", "r²SCAN single point in our DFT code (106 atoms): 480 s on 16 vCPUs (AMD EPYC).", "r²SCAN single point in our DFT code (156 atoms): 163 s on 60 vCPUs (AMD EPYC)."]}